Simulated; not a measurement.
{"formula": "BaHfN2", "space_group": "P4/nmm", "property": "point defect", "of": {"defect": "interstitial H"}, "method": {"name": "r²SCAN supercell at one k-point, searched from several starting structures in PBEsol, relaxed in VASP, given its energies by single points in our DFT code, corrected for its size, and set against HSE06's band edges", "program": "VASP 6.6.1 for the supercells' structures, with our DFT code for their energies, our DFT code for the band edges and the permittivity, and pydefect 0.10.1 for the correction", "known_error": "Hydrogen's levels were 0.07 eV from measured ones on average in eight semiconductors; formation energies were 0.5 eV off for Schottky and Frenkel pairs, nearly all in halides, and a like calculation of neutral oxygen vacancies was 0.8 eV off. All those tests but the oxygen vacancies' had VASP's energies for the supercells, and not our DFT code's. The cells weren't relaxed again in our DFT code, which would usually change the energies only slightly."}, "notes": ["Charges from +1 to −1 were calculated, in a supercell of 64 atoms whose images lie 11.7 Å apart. There, at one mean-value k-point, away from Γ, VASP relaxed twelve defect structures with PBEsol, and then, with r²SCAN, the best at each charge that the defect held. A relaxation stops, often at its first step in the second functional, once it is predicted to gain under 4 meV more in the first or 8 meV in the second, and that gain is counted. One that runs out of steps may have up to 50 meV left. The size correction (after Kumagai and Oba) uses a static permittivity of 20 to 31 by axis.", "Only its likeliest places were calculated, so a lower one may have been missed. Only the nearest neighbours are listed, so longer bonds may be left out.", "The remaining notes are on the crystal's structure and ground state.", "The gap in r²SCAN is typically 20 to 30% too narrow, by our tests."], "values": {"host_band_gap_eV": 2.29, "stable_charges": [1, -1], "transition_levels": [{"charges": "+1/-1", "above_valence_band_eV": 1.89, "below_conduction_band_eV": 0.39}], "formation_energy_with_fermi_level_at_valence_band_top_eV": {"+1": -0.84, "-1": 2.94}, "formation_energy_with_fermi_level_in_mid_gap_eV": 0.3, "growth_for_these_energies": {"favours_the_defect": "most", "chemical_potentials_from_elements_at_0_K_eV": {"H": -0.71}, "in_equilibrium_with": ["H₂ gas at 1000 K and 1 bar"]}}, "structure": {"origin_choice": 2, "cell": {"a": 4.132, "c": 8.394}, "sites": [["Ba", "2c", 0.25, 0.25, 0.3486], ["Hf", "2c", 0.25, 0.25, 0.9145], ["N", "2a", 0.75, 0.25, 0], ["N", "2c", 0.25, 0.25, 0.679]], "relaxed_in": "r²SCAN", "starting_structure": "a calculated one from the Materials Project"}, "ground_state": {"method": "r²SCAN", "program": "our DFT code", "energy_above_hull_meV_per_atom": 0, "magnetic_order": "none"}, "notes_on_the_results": {"notes": ["Aligned by the mean electrostatic potential, HSE06's valence-band top lies 0.46 eV below r²SCAN's, and its conduction-band bottom 0.12 eV above r²SCAN's, whose gap is 1.70 eV with the supercell's settings. These values leave out spin–orbit coupling, which narrows the ground state's gap by 0.07 eV. Unless it is said below, a deep level stays put while those edges move, so its depth changes by that edge's shift.", "The formation energies and levels are from single points in our DFT code with r²SCAN, at the same k-point, on the structures that VASP relaxed: the perfect cell's and the defect's at charges of +1, 0 and −1. The elements' energies are our DFT code's too, as the chemical potentials are. The structures, the spins and the orbitals that decide which states count are VASP's. So are r²SCAN's own gap and band edges above.", "The level (+1/−1) takes more than one electron at once (negative U), and there the charge 0 lies 0.39 eV higher by a hydrogen-like estimate.", "At a charge of +1, it has 1 N at 1.03 Å. At a charge of −1, it has 4 Ba at 2.37 Å and 4 N at 2.73 Å.", "H₂ is taken as no richer than at 1000 K and 1 bar, and all else is at 0 K. With the Fermi level less than 0.84 eV above the valence-band top its energy is below zero, so it would form until it had pushed the Fermi level back."]}, "run_times": {"this_property": ["Our DFT code, r²SCAN single point, 5 runs: from 10 s (8 atoms, 64 k-points) to 79 s (65 atoms, 1 k-point, spin-polarised) on 4 vCPUs (Intel Xeon), summing to 2.7 min.", "Our DFT code, HSE06 single point with band energies (8 atoms, 64 k-points, bands at 1 k-point): 25 s on 16 vCPUs (AMD EPYC).", "Our DFT code, r²SCAN single point with band energies (8 atoms, 128 k-points, bands at 4 k-points): 8 s on 4 vCPUs (AMD EPYC).", "Our DFT code, r²SCAN DFPT Γ-point phonons, permittivity and Born charges with their ground state (8 atoms, 100 k-points, further k-points of its own for the field's response): 25 s on 16 vCPUs (AMD EPYC).", "pydefect, finite-size charge corrections, 13 runs: 2 to 3 s each on 4 vCPUs, summing to 28 s.", "Its runs, timed or not, include those on the perfect crystal, and any on an element, but not those behind its hull of competing phases."]}}